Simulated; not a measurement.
{"series": "XPS lines: Impurities in place of the oxide's cation at interface 1, in a stack of orthorhombic Hf₀.₅Zr₀.₅O₂ between W(001) electrodes with 6.0 more O per nm², by the element", "what_changes": "the element. The atom with the hole differs too, as each member says", "about": "These values are gathered from the members' own records, and the series may have further members that aren't given here. A pair of members is compared in the methods that have both. The methods disagree on it if two put it in opposite orders, each by more than any stated margin, and it's otherwise too close to tell if one is within that margin. Signs are counted likewise. A percentage is null where the mean size is within the margin. Agreement between methods doesn't show that they're right.", "quantities": [{"quantity": "the change that the defect makes in an atom's O 1s binding energy, in eV", "methods_and_checks": ["XPS binding energies by ΔSCF in VASP 6.6.1, with plane waves to 420 eV and PAW potentials, in the meta-GGA r²SCAN, the meta-GGA LAK and the GGA PBEsol, each self-consistent. A binding energy is the total energy with one core electron taken from one atom, less the ground state's, with the atoms held. The valence electrons relax about the hole. The hole is spherical and has no spin, and the other core electrons are frozen, so there are no multiplets, spin–orbit splittings, satellites or widths. The structures were relaxed beforehand in our DFT code's r²SCAN. The runs have the one k-point (¼, ¼, 0), 0.2 eV of Gaussian smearing and no spin. The electron goes to the Fermi level, so the cell stays neutral. The hole's periodic images are removed by this study's own model of a Gaussian charge between grounded plates, with the oxide's calculated optical permittivity. The metal's electrons screen the hole, partly on its own atom, whose gain is counted in the bands within about 1 eV of the Fermi level. Holes are made only in the metal and within about 5.5 Å of it, since in so small a cell a further one and its images can pull the oxide's conduction band down to the Fermi level. The defect has the lowest form that a search found near its site, from starts that were built by rule or proposed by learned potentials. It's named as it was built, and its bonds show what it became. Only a few of the added and near atoms have a hole. Most near ones were picked for a bond to an added atom or for the largest change of their potential in our DFT code, so they aren't typical. The Fermi level sets its charge. Its own images are removed by that model too, with the static permittivity and a charge that is fitted to the far atoms' levels. Each binding energy is calculated as a difference from the same line in a gas, and put on an absolute scale by the measured O 1s at 539.9 eV in H₂O (as given in Huang, J. Chem. Theory Comput., 20, 7990, 2024). A shift uses no measured value. Against measurements, this study's HSE06 values (r²SCAN's at metals) were off on average by 0.32 eV (28.4%) in 55 shifts of atoms at interfaces or defects (with the right sign in 50 of the 51 of 0.3 eV or more), 0.33 eV (12.1%) in 16 shifts between layers (with the right sign in 16 of the 16 of 0.3 eV or more) and 0.42 eV (42% of a typical shift of 1 eV) in 38 lines counted from another element's or from a metal's Fermi level. Our marks are 25% with nine right signs in ten for each of the first two groups, and 0.5 eV for the third. By those, the first misses. Without GeO₂'s values, whose miss led us to change Ge's PAW file, the first group was 0.29 eV (26.6%) off, and the first misses. 49 more measured values have no calculated one. A measured peak's assignment to a bonding is itself often inferred, and some were measured on another shell, as Ga's and Ge's 3d. Of the shifts in the first two groups, O's 12 were 0.50 eV (32.1%) off. As a test of the frozen core, HSE06's shifts between gas molecules were set against all-electron ΔSCF in PySCF: O 1s was, on average over 15 shifts, 0.02 eV (1%) off. Each value is one atom's, in one small model, and atoms of one bonding differ by a few tenths of an eV in a glass. The core is frozen but for the hole."], "members": [{"member": "Al in place of Zr (built at Zr93), 3.1 Å into the orthorhombic Hf₀.₅Zr₀.₅O₂ from the electrode's outer plane at interface 1: O81, bonded to the added Al, with bonds to one Al, one W and one Zr", "r²SCAN": -0.16, "LAK": -0.13, "PBEsol": -0.18}, {"member": "Al in place of Zr (built at Zr93), 3.1 Å into the orthorhombic Hf₀.₅Zr₀.₅O₂ from the electrode's outer plane at interface 1: O88, bonded to the added Al, with bonds to one Al, one W and one Zr", "r²SCAN": -0.78, "LAK": -0.7, "PBEsol": -0.83}, {"member": "La in place of Zr (built at Zr93), 2.7 Å into the orthorhombic Hf₀.₅Zr₀.₅O₂ from the electrode's outer plane at interface 1: O81, bonded to the added La, with bonds to two W, one La and one Zr", "note": "With the defect, 6 bonds beyond the defect's own atoms have formed or broken, so the changes include a rearrangement of the stack.", "r²SCAN": 0.45, "LAK": 0.44, "PBEsol": 0.46}, {"member": "La in place of Zr (built at Zr93), 2.7 Å into the orthorhombic Hf₀.₅Zr₀.₅O₂ from the electrode's outer plane at interface 1: O88, bonded to the added La, with bonds to two W, one La and one Zr", "note": "With the defect, 6 bonds beyond the defect's own atoms have formed or broken, so the changes include a rearrangement of the stack.", "r²SCAN": -0.45, "LAK": -0.43, "PBEsol": -0.44}, {"member": "Si in place of Zr (built at Zr93), 3.5 Å into the orthorhombic Hf₀.₅Zr₀.₅O₂ from the electrode's outer plane at interface 1: O112, bonded to the added Si, with bonds to two Hf, one Si and one Zr", "note": "With the defect, Si275 lies 1.3 Å from the site of Zr93, on which it was put.", "r²SCAN": 1.76, "LAK": 1.82, "PBEsol": 1.64}, {"member": "Si in place of Zr (built at Zr93), 3.5 Å into the orthorhombic Hf₀.₅Zr₀.₅O₂ from the electrode's outer plane at interface 1: O113, bonded to the added Si, with bonds to two Hf, one Si and one Zr", "note": "With the defect, Si275 lies 1.3 Å from the site of Zr93, on which it was put.", "r²SCAN": 1.52, "LAK": 1.61, "PBEsol": 1.39}], "agreement": {"margin": 0.1, "all methods": {"on_each_member's_sign": {"agree": 6, "disagree": 0}, "on_each_pair's_order": {"agree": 15, "disagree": 0}}, "LAK against r²SCAN": {"on_each_member's_sign": {"agree": 6, "disagree": 0}, "on_each_pair's_order": {"agree": 15, "disagree": 0}, "mean_difference": 0.045, "mean_absolute_difference_as_percent_of_the_mean_size": 5.7, "mean_absolute_difference_in_changes_between_members_as_percent_of_their_mean_size": 3.7}, "PBEsol against r²SCAN": {"on_each_member's_sign": {"agree": 6, "disagree": 0}, "on_each_pair's_order": {"agree": 15, "disagree": 0}, "mean_difference": -0.05, "mean_absolute_difference_as_percent_of_the_mean_size": 6.6, "mean_absolute_difference_in_changes_between_members_as_percent_of_their_mean_size": 5.8}}}]}